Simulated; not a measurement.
{"formula": "RbPaTiO5", "space_group": "C2/c", "property": "band gap", "method": {"name": "HSE06, without phonons or spin–orbit coupling, but for the values that name the coupling", "program": "dft", "known_error": "In our three tests on gaps that end in an empty f level, HSE06 without spin–orbit coupling lay 0 to 1.1 eV above the measured optical gap."}, "notes": ["The change that spin–orbit coupling makes to the gap is from HSE06 made self-consistent with it.", "Coordinates of k are in the reciprocal axes of the conventional cell.", "The remaining notes are on the crystal's structure and ground state.", "Few compounds of Pa have been made, so a missing competing phase is likelier than usual."], "structure": {"cell": {"a": 7.575, "b": 10.021, "c": 8.102, "beta": 115.34}, "sites": [["Rb", "4e", 0, 0.3333, 0.25], ["Pa", "4a", 0, 0, 0], ["Ti", "4e", 0, 0.6895, 0.25], ["O", "4e", 0, 0.0612, 0.25], ["O", "8f", 0.0828, 0.2027, 0.6134], ["O", "8f", 0.1965, 0.4213, 0.8935]], "relaxed_in": "r²SCAN", "starting_structure": "a calculated one from the Alexandria database"}, "values": {"band_gap_eV": 5.14, "gap_type": "direct", "valence_top_at": "zone-boundary point k = (0, 1, 0)", "conduction_bottom_at": "zone-boundary point k = (0, 1, 0)", "least_direct_gap_eV": 5.14, "band_gap_with_spin_orbit_eV": 4.86, "least_direct_gap_with_spin_orbit_eV": 4.86}, "ground_state": {"method": "r²SCAN", "program": "dft", "energy_above_hull_meV_per_atom": 35, "band_gap_eV": 3.66, "band_gap_with_spin_orbit_eV": 3.34, "magnetic_order": "none"}, "run_times": {"this_property": ["HSE06 single point with band energies, 2 runs (16 atoms): 38 s (18 k-points, bands at 1 k-point) and 78 s (3×3×3 k-mesh, bands at 6 k-points) on 16 vCPUs (AMD EPYC).", "HSE06+SOC single point with band energies (16 atoms, 18 k-points, bands at 1 k-point): 5.5 min on 16 vCPUs (Intel Xeon).", "Together these used 2.0 vCPU-hours."]}}